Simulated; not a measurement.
{"formula": "Zn2SeS", "space_group": "R3m", "property": "band gap", "method": {"name": "HSE06, without phonons or spin–orbit coupling, but for the values that name the coupling", "program": "dft", "known_error": "In our tests on 150 semiconductors to which it gave 1 to 4 eV, HSE06 missed the measured gap by 0.3 eV on average, and was up to about 1 eV too narrow in ionic ones."}, "notes": ["The change that spin–orbit coupling makes to the gap is from HSE06 made self-consistent with it.", "In our tests on 16 gaps under 4 eV, HSE06 with the coupling was 0.2 eV narrower than measured on average, and it can be 1 eV narrower in an ionic crystal."], "values": {"band_gap_eV": 2.62, "gap_type": "direct", "valence_top_at": "Γ", "conduction_bottom_at": "Γ", "least_direct_gap_eV": 2.62, "band_gap_with_spin_orbit_eV": 2.49, "least_direct_gap_with_spin_orbit_eV": 2.49}, "structure": {"cell": {"a": 3.908, "c": 19.163}, "sites": [["Zn", "3a", 0, 0, 0], ["Zn", "3a", 0, 0, 0.4926], ["Se", "3a", 0, 0, 0.6207], ["S", "3a", 0, 0, 0.1216]], "relaxed_in": "r²SCAN", "starting_structure": "a calculated one from the Materials Project"}, "ground_state": {"method": "r²SCAN", "program": "dft", "energy_above_hull_meV_per_atom": 13, "band_gap_eV": 2.03, "magnetic_order": "none"}, "run_times": {"this_property": ["HSE06 single point with band energies (4 atoms, 108 k-points, bands at 1 k-point): 9 s on 16 vCPUs (AMD EPYC).", "r²SCAN+SOC single point with band energies (4 atoms, 64 k-points, with a search for the band edges over many further k-points): 10 s on 4 vCPUs (AMD EPYC).", "HSE06+SOC single point (4 atoms, 108 k-points): 22 s on 16 vCPUs (AMD EPYC).", "Together these used 8.9 vCPU-minutes."]}}